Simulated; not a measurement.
{"formula": "C6H21Cl3N2", "space_group": "P2_1", "property": "effective masses", "method": {"name": "r²SCAN+rVV10 without spin–orbit coupling or phonons, as the bare bands' conductivity masses, averaged over each edge's carriers at 300 K", "program": "The DFT code and BoltzTraP2 26.3.1"}, "notes": ["A carrier's mass is the harmonic mean over directions.", "The distance to the next band is the least at one k-point, among the states within 0.1 eV of the edge.", "A density-of-states mass gives the effective density of states at 300 K, and can lie under the conductivity mass where a band isn't parabolic.", "Values are capped at 50 mₑ. A heavier mass is only rough, and the interpolation's noise can make it far too light.", "Coordinates of k are in the reciprocal axes of the conventional cell.", "The remaining notes are on the crystal's structure and ground state.", "In a crystal of molecules, the gap in r²SCAN+rVV10 was typically 35 to 45% narrower than by G₀W₀ in our tests."], "caution": "Some of these results are doubtful; see the notes after them.", "values": {"electron_mass_mₑ": 0.92, "electron_masses_by_direction_mₑ": {"at 3° from [101]": 0.94, "across that direction": 0.9}, "electron_density_of_states_mass_mₑ": 0.88, "effective_density_of_conduction_states_at_300_K_per_cm3": 2.1e+19, "conduction_bottom_at": "Γ", "distance_to_the_next_conduction_band_eV": 0.26, "hole_mass_mₑ": 13, "hole_masses_by_direction_mₑ": {"along b": 8.2, "along c": 10, "normal to the bc plane": "over 50"}, "hole_density_of_states_mass_mₑ": 9.9, "effective_density_of_valence_states_at_300_K_per_cm3": 7.9e+20, "valence_top_at": "zone-boundary point k = (0, 0, 0.5)", "distance_to_the_next_valence_band_eV": 0.0}, "structure": {"cell": {"a": 5.319, "b": 10.13, "c": 11.111, "beta": 91.29}, "sites": [["C", "2a", 0.1127, 0, 0.4559], ["C", "2a", 0.1081, 0.6603, 0.8393], ["C", "2a", 0.155, 0.1358, 0.6377], ["C", "2a", 0.1716, 0.8931, 0.8951], ["C", "2a", 0.1954, 0.2723, 0.0325], ["C", "2a", 0.2231, 0.6523, 0.4922], ["H", "2a", 0.0215, 0.4426, 0.598], ["H", "2a", 0.0365, 0.0887, 0.186], ["H", "2a", 0.0505, 0.1744, 0.7131], ["H", "2a", 0.0723, 0.9868, 0.9007], ["H", "2a", 0.0915, 0.2402, 0.9521], ["H", "2a", 0.1219, 0.3147, 0.2085], ["H", "2a", 0.1139, 0.4894, 0.3969], ["H", "2a", 0.1355, 0.7259, 0.549], ["H", "2a", 0.1953, 0.0775, 0.4017], ["H", "2a", 0.2128, 0.6268, 0.9189], ["H", "2a", 0.2357, 0.6765, 0.7655], ["H", "2a", 0.2602, 0.9371, 0.4939], ["H", "2a", 0.2393, 0.2156, 0.5867], ["H", "2a", 0.2849, 0.3671, 0.0167], ["H", "2a", 0.2655, 0.8703, 0.9808], ["H", "2a", 0.3002, 0.0678, 0.6697], ["H", "2a", 0.3079, 0.8961, 0.8235], ["H", "2a", 0.3158, 0.6993, 0.4171], ["H", "2a", 0.335, 0.1985, 0.0585], ["H", "2a", 0.3564, 0.5935, 0.545], ["H", "2a", 0.4239, 0.7805, 0.1913], ["N", "2a", 0.0157, 0.2876, 0.1318], ["N", "2a", 0.0225, 0.564, 0.444], ["Cl", "2a", 0.3443, 0.3298, 0.3597], ["Cl", "2a", 0.35, 0.6297, 0.1482], ["Cl", "2a", 0.4896, 0.916, 0.2304]], "relaxed_in": "r²SCAN+rVV10", "starting_structure": "a measured one from the Crystallography Open Database"}, "ground_state": {"method": "r²SCAN+rVV10", "program": "dft", "energy_above_hull_meV_per_atom": 89, "magnetic_order": "none"}, "notes_on_the_results": {"notes": ["Holes, whose edge lies at the zone-boundary point k = (0, 0, 0.5): 8.25 mₑ along b, 10.5 along c and 67 normal to the bc plane, with a harmonic mean of 13.0. Their density-of-states mass, with all bands and valleys, is 9.94 mₑ. At the edge's own wavevector, the next band lies 0.13 eV lower. Among the states within 0.1 eV of the edge, that vertical distance falls to zero.", "The remaining notes are on the crystal's structure and ground state.", "Its volume ends 5% smaller than in the measured structure from which it began. The calculation leaves out thermal and zero-point expansion."], "on_the_method": {"known_error": "We have no test on crystals of molecules or on bands as narrow as its holes', whose masses depend strongly on the functional, and whose real carriers often hop as small polarons."}}, "run_times": {"this_property": ["r²SCAN+rVV10 single point with band energies, 6 runs (64 atoms, 16 k-points): from 9 s (bands at 1 k-point) to 68 s (bands at 320 k-points) on 16 vCPUs (AMD EPYC), summing to 4.2 min.", "BoltzTraP2, band interpolation and Boltzmann transport (64 atoms, 12 bands, 413 irreducible k-points): 3 s on 4 vCPUs (Intel Xeon).", "Together these used 67 vCPU-minutes."]}}